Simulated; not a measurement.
{"formula": "C8H5NO3", "space_group": "P2_1/c", "property": "effective masses", "method": {"name": "r²SCAN+rVV10 without spin–orbit coupling or phonons, as the bare bands' conductivity masses, averaged over each edge's carriers at 300 K", "program": "The DFT code and BoltzTraP2 26.3.1"}, "notes": ["A carrier's mass is the harmonic mean over directions.", "The distance to the next band is the least at one k-point, among the states within 0.1 eV of the edge.", "Coordinates of k are in the reciprocal axes of the conventional cell.", "The remaining notes are on the crystal's structure and ground state.", "In a crystal of molecules, the gap in r²SCAN+rVV10 was typically 35 to 45% narrower than by G₀W₀ in our tests."], "values": {"electron_mass_mₑ": 5.2, "electron_masses_by_direction_mₑ": {"at 2° from c": 3.6, "along b": 4.4, "at 2° from the normal to the bc plane": 16}, "electron_density_of_states_mass_mₑ": 8.3, "effective_density_of_conduction_states_at_300_K_per_cm3": 6e+20, "conduction_bottom_at": "near k = (0, 0.39, 0)", "distance_to_the_next_conduction_band_eV": 0.0, "hole_mass_mₑ": 5.4, "hole_masses_by_direction_mₑ": {"at 14° from a": 2.9, "at 14° from the normal to the ab plane": 7.7, "along b": 14}, "hole_density_of_states_mass_mₑ": 6.3, "effective_density_of_valence_states_at_300_K_per_cm3": 3.9e+20, "valence_top_at": "zone-boundary point k = (0.5, 0, 0)", "distance_to_the_next_valence_band_eV": 0.0}, "structure": {"cell": {"a": 8.072, "b": 7.903, "c": 10.705, "beta": 97.04}, "sites": [["C", "4e", 0.0567, 0.0757, 0.1827], ["C", "4e", 0.1418, 0.1706, 0.0914], ["C", "4e", 0.1581, 0.1529, 0.58], ["C", "4e", 0.2509, 0.1361, 0.4822], ["C", "4e", 0.2964, 0.6784, 0.9507], ["C", "4e", 0.3104, 0.5101, 0.924], ["C", "4e", 0.3751, 0.7333, 0.359], ["C", "4e", 0.4316, 0.6476, 0.7829], ["H", "4e", 0.0642, 0.5636, 0.6776], ["H", "4e", 0.1099, 0.0538, 0.6351], ["H", "4e", 0.2365, 0.7318, 0.0264], ["H", "4e", 0.3865, 0.5982, 0.3508], ["H", "4e", 0.4982, 0.6542, 0.7018], ["O", "4e", 0.0158, 0.6465, 0.2391], ["O", "4e", 0.2861, 0.209, 0.9377], ["O", "4e", 0.3932, 0.0106, 0.3211], ["N", "4e", 0.2172, 0.0859, 0.008]], "relaxed_in": "r²SCAN+rVV10", "starting_structure": "a measured one from the Crystallography Open Database"}, "ground_state": {"method": "r²SCAN+rVV10", "program": "dft", "energy_above_hull_meV_per_atom": 441, "magnetic_order": "none"}, "notes_on_the_results": {"notes": ["The conduction band comes within 0.02 eV of its bottom at the zone-boundary point k = (0.5, 0, 0) too.", "The remaining notes are on the crystal's structure and ground state.", "Its volume ends 5% smaller than in the measured structure from which it began. The calculation leaves out thermal and zero-point expansion."], "on_the_method": {"known_error": "We have no test on crystals of molecules or on bands as narrow as its electrons' and holes', whose masses depend strongly on the functional, and whose real carriers often hop as small polarons."}}, "run_times": {"this_property": ["r²SCAN+rVV10 single point with band energies, 7 runs (68 atoms, 18 k-points): from 17 s (bands at 1 k-point) to 65 s (bands at 320 k-points) on 16 vCPUs, summing to 5.2 min.", "BoltzTraP2, band interpolation and Boltzmann transport (68 atoms, 5 bands, 571 irreducible k-points): 9 s on 4 vCPUs (Intel Xeon).", "Together these used 84 vCPU-minutes."]}}